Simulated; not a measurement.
{"formula": "CuInZrSe3", "space_group": "Cmcm", "property": "point defect", "of": {"defect": "In vacancy"}, "method": {"name": "r²SCAN supercell at one k-point, searched from several starting structures in PBEsol, corrected for its size, and set against HSE06's band edges", "program": "VASP 6.6.1, with our DFT code for the band edges and the permittivity, and pydefect 0.10.1 for the correction"}, "notes": ["Charges from +1 to −1 were calculated, in a supercell of 60 atoms whose images lie 10.1 Å apart. There, at one mean-value k-point, away from Γ, VASP relaxed five defect structures with PBEsol, and then, with r²SCAN, the best at each charge that the defect held. A relaxation stops, often at its first step in the second functional, once it is predicted to gain under 4 meV more in the first or 8 meV in the second, and that gain is counted. One that runs out of steps may have up to 50 meV left. The size correction (after Kumagai and Oba) uses a static permittivity of 40 to 75 by axis, from our DFT code's perturbation theory with r²SCAN. That functional gives this crystal a direct gap of only 0.44 eV, so the permittivity is a rough one, from a coarse k-mesh that avoids the points of high symmetry.", "The remaining notes are on the crystal's structure and ground state.", "r²SCAN puts Cu's and Ag's filled d levels too high, so such a compound's gap is typically 0.6 to 1.1 eV too narrow, and can close."], "caution": "Some of these results are doubtful; see the notes after them.", "values": {"host_band_gap_eV": 0.79, "stable_charges": [0, -1], "transition_levels": [{"charges": "0/-1", "above_valence_band_eV": 0.0, "below_conduction_band_eV": 0.79, "kind": "shallow acceptor"}], "formation_energy_with_fermi_level_at_valence_band_top_eV": {"0": 0.12, "-1": 0.12}, "formation_energy_with_fermi_level_in_mid_gap_eV": -0.27, "growth_for_these_energies": {"favours_the_defect": "most", "chemical_potentials_from_elements_at_0_K_eV": {"In": -0.49}, "in_equilibrium_with": ["the phases into which the crystal would decompose, in its place", "elemental Cu", "solid InSe from the Materials Project", "solid CuInSe₂ from the Materials Project"]}, "opposite_growth": {"chemical_potentials_from_elements_at_0_K_eV": {"In": -0.13}, "in_equilibrium_with": ["the phases into which the crystal would decompose, in its place", "elemental Cu", "solid Cu₇In₃ from the Materials Project"], "adds_to_formation_energy_eV": 0.36}}, "structure": {"cell": {"a": 3.845, "b": 14.425, "c": 10.137}, "sites": [["Cu", "4c", 0, 0.4647, 0.25], ["In", "4c", 0, 0.749, 0.25], ["Zr", "4a", 0, 0, 0], ["Se", "4c", 0, 0.0691, 0.25], ["Se", "8f", 0, 0.3716, 0.0532]], "relaxed_in": "r²SCAN", "starting_structure": "a calculated one from the Alexandria database"}, "ground_state": {"method": "r²SCAN", "program": "our DFT code", "energy_above_hull_meV_per_atom": 51, "magnetic_order": "none"}, "notes_on_the_results": {"notes": ["Aligned by the mean electrostatic potential, HSE06's valence-band top lies 0.23 eV below r²SCAN's, and its conduction-band bottom 0.11 eV above r²SCAN's, whose gap is 0.44 eV with the supercell's settings. Unless it is said below, a deep level stays put while those edges move, so its depth changes by that edge's shift.", "The level (0/−1) is shallow: no deeper state of its hole was found by a search that began in PBEsol, and a hydrogen-like model with a calculated band mass of 0.28 free-electron masses binds it by under 0.01 eV.", "At a charge of −1, its 8 nearest Se (at first 3.23 to 3.53 Å away) move by under 0.05 Å on average, its 2 nearest Cu (at first 3.66 Å away) move by under 0.05 Å on average, and its 2 nearest In (at first 3.84 Å away) move about 0.2 Å inwards.", "These energies put the crystal 51 meV per atom above its competing phases of other formulas, so it is taken as level with them, which narrows the chemical potentials' range or fixes them.", "With the Fermi level less than 0.66 eV below the conduction-band bottom its energy is below zero, so it would form until it had pushed the Fermi level back. No growth is in equilibrium with so unstable a crystal. Its own atoms' chemical potentials are on average 0.05 eV higher than those that are used, and one element's may be many times that, which would shift the formation energies, but not the levels."], "on_the_method": {"known_error": "This sort of defect wasn't checked systematically, but donors' levels deeper than 0.1 eV were 0.4 eV from measured ones on average, and anion vacancies' 0.6 eV; formation energies were 0.5 eV off for Schottky and Frenkel pairs, nearly all in halides, and a like calculation of neutral oxygen vacancies was 0.8 eV off."}}, "run_times": {"this_property": ["Our DFT code, r²SCAN single point, 2 runs (12 atoms): 12 s (48 k-points) and 21 s (144 k-points) on 4 vCPUs (AMD EPYC).", "Our DFT code, HSE06 single point with band energies (12 atoms, 81 k-points, bands at 4 k-points): 4.2 min on 16 vCPUs (AMD EPYC).", "Our DFT code, HSE06 single point (12 atoms, 81 k-points): 1.8 min on 16 vCPUs (AMD EPYC).", "Our DFT code, r²SCAN single point with band energies (12 atoms, 80 k-points, bands at 4 k-points): 17 s on 4 vCPUs (AMD EPYC).", "Our DFT code, r²SCAN DFPT permittivity and Born charges with their ground state (12 atoms, 48 k-points): 4.4 min on 16 vCPUs (AMD EPYC).", "Our DFT code, r²SCAN DFPT Γ-point phonons with their ground state (12 atoms, 48 k-points): 22 min on 16 vCPUs (AMD EPYC).", "pydefect, finite-size charge corrections, 4 runs: 2 to 3 s each on 4 vCPUs (AMD EPYC), summing to 9 s.", "Its runs, timed or not, include those on the perfect crystal, and any on an element, but not those behind its hull of competing phases."]}}